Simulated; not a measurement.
{"formula": "Zr5BN4", "space_group": "I4/m", "property": "surface energy and work function", "of": {"face": "(1 0 0)", "terminations": ["half a plane of ZrN, with ZrB at 0.74 Å beneath it as cut", "half a plane of ZrN, with ZrN at 0.72 Å, ZrN at 1.48 Å and ZrN at 2.20 Å beneath it as cut"]}, "method": {"name": "r²SCAN on a slab", "program": "dft", "known_error": "In our r²SCAN tests, work functions were 0.2 eV too low on average and up to 0.7 (37 faces of 16 crystals), and five elements' mean surface energies within 21% of measurement; compounds' are untested."}, "notes": ["The surface stress is rough: in our test on one face of a metal, it went from 0.8 to 1.9 N/m with the mesh and the thickness.", "The cut leaves half of one plane on each side, and a face that ends in a whole plane can have very different values.", "The cut breaks 41.1 Zr–Zr (3.27 to 3.30 Å), 19.1 Zr–N (2.30 to 2.34 Å) and 4.4 Zr–B (2.33 Å) bonds per nm², for the two new faces together.", "The slab's two sides differ, so its energy and stress are their means, and any pair of numbers is in the order of the terminations.", "The slab is bare and stoichiometric. A learned potential (PET-OMat) chose its cut and starting positions, from which r²SCAN relaxed it, with its middle held. A reconstruction may have been missed, and no other thickness was tried."], "values": {"mean_surface_energy_J_per_m2": 2.1, "work_function_eV": [3.05, 2.23], "mean_tensile_surface_stress_averaged_over_directions_N_per_m": 1.8, "outer_atoms_move_out_from_slab_middle_A": [{"N": -0.14, "Zr": -0.1}, {"N": -0.05, "Zr": -0.19}]}, "structure": {"cell": {"a": 7.36, "c": 4.629}, "sites": [["Zr", "2a", 0, 0, 0], ["Zr", "8h", 0.1989, 0.4009, 0], ["B", "2b", 0, 0, 0.5], ["N", "8h", 0.1024, 0.6983, 0]], "relaxed_in": "r²SCAN", "starting_structure": "a calculated one from the Alexandria database", "slab": {"atoms": 60, "thickness_A": 11.0, "surface_cell": {"a": 4.63, "b": 14.72, "gamma": 90.0}}}, "ground_state": {"method": "r²SCAN", "program": "dft", "energy_above_hull_meV_per_atom": 20, "magnetic_order": "none"}, "notes_on_the_results": {"notes": ["Another cut of this face gives 2.03 J/m², as the mean of its two sides.", "Another cut of this face gives 2.12 J/m²."]}, "run_times": {"this_property": ["The learned potential PET-OMat, first guess at the structure, which DFT may not use (10 atoms): 9 s on 4 vCPUs (Intel Xeon).", "The learned potential PET-OMat, screening and relaxations of candidate slabs, 4 runs (at most 112 atoms): from 29 s (1 face) to 3.2 min (14 faces) on 16 vCPUs, summing to 5.0 min.", "r²SCAN relaxation in a fixed cell, 5 runs (cell with vacuum): from 25 s (30 atoms, 64 k-points, 6 steps) to 83 s (60 atoms, 24 k-points, 6 steps) on 16 vCPUs (AMD EPYC), summing to 4.8 min.", "r²SCAN single point, 5 runs: from 29 s (30 atoms, 144 k-points, cell with vacuum) to 99 s (60 atoms, 48 k-points, cell with vacuum) on 16 vCPUs (AMD EPYC), summing to 5.2 min.", "r²SCAN single point, 3 runs (10 atoms): from 62 s (1,680 k-points) to 2.0 min (1,872 k-points) on 4 vCPUs (Intel Xeon), summing to 5.0 min.", "r²SCAN single point (30 atoms, 96 k-points, cell with vacuum): 4 s on one H100 GPU.", "Together these used 4.3 vCPU-hours and 4 s of an H100.", "These runs were for 5 cuts of its faces together."]}}